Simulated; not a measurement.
{"formula": "Ba(BF4)F", "space_group": "Pmn2_1", "property": "lattice thermal conductivity", "of": {"temperature_K": 600}, "method": {"name": "the phonons' Boltzmann equation with three-phonon, four-phonon and isotope scattering, and wave-like tunnelling between branches, on forces from r²SCAN", "program": "Our DFT code, phono3py 4.13 and FourPhonon 1.3, with our own scripts for the force constants", "known_error": "In our tests near 300 K, some in PBEsol, crystals that were too anharmonic for this method or had imaginary modes came out at 0.3 to 4 times the measured value."}, "notes": ["The crystal is taken as perfectly ordered, and any mixing of its elements on one kind of site, as in a solid solution, would usually lower the conductivity, and greatly if their masses differ widely.", "An element's sites are numbered in the order in which the structure lists them.", "Wavevectors q are in the reciprocal axes of the conventional cell.", "The remaining notes are on the crystal's structure and ground state.", "The gap of a halide in r²SCAN is typically 25 to 35% too narrow, by our tests."], "caution": "Some of these results are doubtful; see the notes after them.", "values": {"conductivity_W_per_m_K": null}, "structure": {"cell": {"a": 4.984, "b": 8.501, "c": 4.483}, "sites": [["Ba", "2a", 0, 0.1609, 0], ["B", "2a", 0, 0.6393, 0.095], ["F", "2a", 0, 0.4857, -0.0013], ["F", "2a", 0, 0.6511, 0.4054], ["F", "2a", 0, 0.9826, 0.4974], ["F", "4b", 0.2286, 0.7204, 0.9887]], "relaxed_in": "r²SCAN", "starting_structure": "a calculated one, made by putting other elements into a structure from the Materials Project or the Crystallography Open Database and relaxing it with the learned potential PET-OMat"}, "ground_state": {"method": "r²SCAN", "program": "our DFT code", "energy_above_hull_meV_per_atom": 0, "magnetic_order": "none"}, "notes_on_the_results": {"notes": ["The conductivity isn't settled, since at 600 K the calculated widths of its phonons are on average 37.6% of their frequencies, counting none as over 100%, and we trust this perturbation theory only up to 8%. Without four-phonon scattering, whose calculated rates are unsure once they are so high, the mean width would be 8.8%. The fitted force constants give no imaginary phonon.", "The solution itself came to 0.72 W/(m K), as a mean over directions. That and the figures below may be far off, and count as no values. In our tests, crystals that were too anharmonic mostly came out at 0.4 to 0.9 times their measured conductivities, but CuI at 4 times. The force constants were fitted to the forces in 100 randomly displaced supercells, with Born charges found by perturbation theory in our DFT code with r²SCAN.", "By direction, the solution came to 0.77 W/(m K) along a, 0.71 along b and 0.68 along c.", "The heat capacity is 2.75 MJ/(m³ K). In displacements as large as classical thermal motion's, the cubic forces are 21% of the harmonic ones. The strongest bonds set that figure, which says little of a loosely held atom. Over all the modes, most of which carry little heat, the phonons' widths are on average 37.6% of their frequencies, and would be 8.8% without four-phonon scattering. Four-phonon collisions make 58% of the scattering of those that carry the heat.", "Half of the heat is carried by phonons below 66 cm⁻¹, and nine tenths below 281, in a spectrum that reaches 1242 and whose widest gap runs from 539 to 780. Half is carried by free paths of over 0.42 nm, in modes that hold 1.7% of the heat capacity. Half is carried by phonons that are faster than 2.1 km/s, and half by those that live longer than 0.21 ps. These medians follow whichever modes still carry the heat, so more scattering can raise them.", "By frequency, in steps of 100 cm⁻¹ from zero, the shares of the heat are 59, 18, 14, 3, 0 and 2%, with 4% above 600. By branch, counted from the lowest at each wavevector, the first 6 carry 11, 20, 4, 16, 2 and 3%, and the other 36 together 43%.", "These are the 8 modes with the largest shares of the heat on this mesh of 605 wavevectors, each with its number of equivalent wavevectors, its frequency, speed and lifetime, and their joint share: branch 4 at q = (0, 0, 1/11), ×2, 29 cm⁻¹, 4.3 km/s, 3.5 ps, 7.2%; branch 4 at q = (0, 1/5, 0), ×2, 31 cm⁻¹, 3.8 km/s, 1.9 ps, 3.9%; branch 2 at q = (1/11, 0, 0), ×2, 15 cm⁻¹, 2.5 km/s, 3.6 ps, 2.3%; branch 1 at q = (1/11, 1/5, 0), ×4, 20 cm⁻¹, 2.2 km/s, 2.1 ps, 2.2%; branch 2 at q = (1/11, 1/5, 1/11), ×8, 27 cm⁻¹, 2.3 km/s, 1.1 ps, 2.1%; branch 4 at q = (0, 1/5, 1/11), ×4, 40 cm⁻¹, 3.7 km/s, 0.75 ps, 2.1%; branch 2 at q = (1/11, 0, 1/11), ×4, 21 cm⁻¹, 2.3 km/s, 1.9 ps, 1.9%; branch 1 at q = (1/11, 0, 0), ×2, 14 cm⁻¹, 2.5 km/s, 2.6 ps, 1.7%. The modes nearest Γ also stand for the longer waves that the mesh misses, so their shares, and those of the lowest frequencies, depend on the mesh. The four-phonon rates are sampled at random, so the lifetime and share of a mode that is scattered mostly that way can be far off.", "It would be 58% higher without four-phonon scattering, the same with one isotope of each element, and the same by relaxation times, which treat every collision as resisting the flow. Tunnelling between modes gives 84% of it, or 0.61 W/(m K), which is left out of the shares of the heat above. In grains of 100 nm, whose walls scatter every phonon, it is 0.72 W/(m K), or 100% as much. That includes 0.61 W/(m K) of tunnelling, which was calculated again with the walls' scattering added to the modes' widths. Of the heat in those grains, tunnelling aside, half is carried below 68 cm⁻¹ and nine tenths below 286, and the lowest three branches carry 34%. With tunnelling, the conductivity within such a grain is 0.77 W/(m K) along a, 0.71 along b and 0.67 along c. Tunnelling isn't calculated again for the mean values without four-phonon scattering and with one isotope of each element, but is held at 0.61 W/(m K).", "By the fitted force constants, the lowest optical mode at Γ is 11 cm⁻¹, with 90% of its kinetic energy on F (76% on F4); and the lowest mode of the waves that double the cell, at q = (0, 1/2, 0), is 25 cm⁻¹, with 79% of its kinetic energy on F (68% on F4) and 19% on Ba. Under 40 cm⁻¹ the fit can be off by tens of cm⁻¹, and can hide a weak instability. A mode can be low because its atoms are heavy, so these shares needn't show which atom is held most loosely.", "At 600 K its phonons are strongly damped. Heat then also shifts their frequencies, which is left out, and can change the value by a third or more. The widths and the four-phonon share may be too high, and the conductivity too low, since the crystal has stiff bonds, with phonons up to 1242 cm⁻¹, and where such bonds swing, as in a molecular ion, this method can overstate four-phonon scattering.", "Its harmonic spectrum, by frozen waves, leaves it unsettled whether any mode is imaginary. The lowest came out at 14i cm⁻¹ at Γ.", "The remaining notes are on the crystal's structure and ground state.", "An estimate puts this formula's other structure higher. It rests on a stored DFT result in VASP's r²SCAN, shifted by a fit to the scale of our DFT code's r²SCAN. Only the shift depends on a structure that a learned potential relaxed."]}, "run_times": {"this_property": ["Drawing of randomly displaced supercells: 2 s on 4 vCPUs (AMD EPYC).", "Our DFT code, r²SCAN single point, 36 runs: from 13 s (42 atoms, 6 k-points) to 20 s (56 atoms, 6 k-points) on 4 vCPUs (AMD EPYC), summing to 10 min.", "Our DFT code, r²SCAN single point, 68 runs: from 4 s (56 atoms, 2×2×2 k-mesh) to 16 s (70 atoms, 2×2×2 k-mesh) on 16 vCPUs, summing to 11 min.", "Our DFT code, r²SCAN DFPT permittivity and Born charges with their ground state (14 atoms, 48 k-points, further k-points of its own for the field's response): 12 s on 16 vCPUs (AMD EPYC).", "phono3py and FourPhonon, phonon Boltzmann transport with three-phonon scattering and randomly sampled four-phonon processes, after a fit of force constants to given forces (14 atoms, 605 three-phonon q-points): 3.2 min on 16 vCPUs (AMD EPYC).", "Together these used 4.6 vCPU-hours."]}}